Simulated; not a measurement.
{"formula": "Sr2MgCrN4", "space_group": "Pmmn", "property": "phonon spectrum", "method": {"name": "harmonic phonons by finite displacements in r²SCAN", "program": "Our DFT code for the forces and phonopy 4.13 for the interpolation, with our own scripts for the force constants and sums", "known_error": "In our tests of r²SCAN, 11 of 136 crystals with a measured structure had an imaginary mode, and in 7 crystals whose lowest mode was at 20i to 73i cm⁻¹, VASP's lay within 9 cm⁻¹ of it."}, "notes": ["The force constants are from frozen waves at 8 distinct wavevectors, on a superlattice that is at least 11 Å across.", "The LO–TO splitting is from Born charges and ε∞ found by perturbation theory in our DFT code with r²SCAN.", "The optical frequencies at Γ are without the shift of the longitudinal modes.", "The zone's boundary is listed only where a wave doubles the cell.", "The dispersion's lines are in the reciprocal axes of the conventional cell, and run from Γ up to the wave that doubles the primitive cell. A point with * is interpolated, which is least sure for the lowest branches, and can make a real mode imaginary. At ζ = 0 the longitudinal modes have their shift for that direction.", "A negative frequency is an imaginary one.", "Wavevectors q are in the reciprocal axes of the conventional cell.", "The remaining notes are on the crystal's structure and ground state.", "The gap in r²SCAN is typically 20 to 30% too narrow, by our tests."], "caution": "Some of these results are doubtful; see the notes after them.", "structure": {"origin_choice": 2, "cell": {"a": 5.724, "b": 6.939, "c": 6.045}, "sites": [["Sr", "4e", 0.25, 0.0023, 0.2391], ["Mg", "2a", 0.25, 0.25, 0.7896], ["Cr", "2b", 0.25, 0.75, 0.8058], ["N", "4e", 0.25, 0.5346, 0.6554], ["N", "4f", 0.5119, 0.25, 0.0185]], "relaxed_in": "r²SCAN", "starting_structure": "a calculated one from the Alexandria database"}, "values": {"has_imaginary_modes": true, "most_imaginary_frequency_cm-1": -56, "most_imaginary_at": "q = (0, 0, 1/2)", "highest_frequency_cm-1": 951, "optical_frequencies_at_gamma_cm-1": [85, 96, 105, 106, 116, 127, 144, 148, 173, 184, 184, 189, 201, 216, 218, 233, 242, 254, 258, 265, 284, 342, 342, 361, 367, 369, 377, 384, 428, 450, 450, 462, 470, 482, 490, 500, 514, 710, 766, 771, 774, 791, 794, 917, 928], "highest_longitudinal_frequency_at_gamma_cm-1": 951, "frequencies_at_zone_boundary_cm-1": {"q = (0, 0, 1/2)": [-56, 50, 69, 84, 91, 106, 121, 124, 145, 154, 158, 165, 170, 178, 186, 191, 200, 200, 224, 230, 263, 263, 271, 297, 336, 345, 368, 368, 374, 387, 394, 421, 458, 458, 461, 466, 470, 502, 511, 525, 710, 755, 768, 785, 801, 826, 916, 950], "q = (0, 1/2, 0)": [61, 61, 72, 72, 104, 104, 132, 132, 144, 144, 145, 145, 158, 158, 223, 223, 226, 226, 252, 252, 255, 255, 285, 285, 342, 342, 353, 353, 365, 365, 408, 408, 461, 461, 475, 475, 484, 484, 508, 508, 756, 756, 778, 778, 826, 826, 923, 923], "q = (0, 1/2, 1/2)": [75, 75, 99, 99, 101, 101, 135, 135, 142, 142, 156, 156, 162, 162, 207, 207, 209, 209, 244, 244, 245, 245, 297, 297, 313, 313, 362, 362, 374, 374, 412, 412, 456, 456, 461, 461, 504, 504, 524, 524, 732, 732, 777, 777, 813, 813, 931, 931], "q = (1/2, 0, 1/2)": [85, 85, 95, 95, 116, 116, 116, 116, 143, 143, 166, 166, 169, 169, 181, 181, 229, 229, 257, 257, 281, 281, 297, 297, 314, 314, 361, 361, 366, 366, 412, 412, 448, 448, 467, 467, 490, 490, 498, 498, 730, 730, 783, 783, 863, 863, 911, 911], "q = (1/2, 0, 0)": [92, 92, 93, 93, 102, 102, 130, 130, 138, 138, 171, 171, 172, 172, 186, 186, 222, 222, 249, 249, 284, 284, 295, 295, 326, 326, 369, 369, 369, 369, 423, 423, 451, 451, 472, 472, 481, 481, 488, 488, 738, 738, 756, 756, 878, 878, 914, 914], "q = (1/2, 1/2, 0)": [101, 101, 102, 102, 112, 112, 121, 121, 143, 143, 149, 149, 177, 177, 226, 226, 236, 236, 245, 245, 283, 283, 293, 293, 303, 303, 358, 358, 363, 363, 430, 430, 466, 466, 477, 477, 483, 483, 487, 487, 739, 739, 744, 744, 884, 884, 909, 909], "q = (1/2, 1/2, 1/2)": [107, 107, 113, 113, 122, 122, 140, 140, 144, 144, 147, 147, 166, 166, 200, 200, 229, 229, 251, 251, 282, 282, 298, 298, 308, 308, 355, 355, 356, 356, 427, 427, 450, 450, 450, 450, 494, 494, 503, 503, 754, 754, 762, 762, 867, 867, 909, 909]}, "dispersion_cm-1": {"(ζ, 0, 0)": {"ζ = 0": [0, 0, 0, 85, 96, 106, 116, 127, 139, 144, 148, 173, 184, 184, 189, 201, 218, 233, 242, 242, 254, 258, 265, 284, 342, 342, 367, 369, 377, 384, 409, 428, 450, 450, 462, 470, 482, 490, 500, 514, 710, 766, 771, 774, 794, 889, 917, 928], "ζ = 1/4*": [46, 56, 90, 91, 94, 118, 118, 124, 131, 143, 164, 175, 175, 177, 178, 211, 218, 240, 241, 246, 259, 269, 270, 288, 333, 333, 369, 371, 374, 395, 403, 429, 453, 457, 463, 464, 483, 484, 494, 503, 718, 756, 761, 767, 829, 894, 912, 924], "ζ = 1/2": [92, 92, 93, 93, 102, 102, 130, 130, 138, 138, 171, 171, 172, 172, 186, 186, 222, 222, 249, 249, 284, 284, 295, 295, 326, 326, 369, 369, 369, 369, 423, 423, 451, 451, 472, 472, 481, 481, 488, 488, 738, 738, 756, 756, 878, 878, 914, 914]}, "(0, ζ, 0)": {"ζ = 0": [0, 0, 0, 85, 96, 105, 106, 116, 127, 144, 148, 173, 184, 189, 194, 201, 216, 218, 233, 242, 254, 258, 265, 327, 342, 342, 361, 367, 377, 384, 389, 428, 450, 450, 465, 470, 482, 490, 500, 514, 766, 771, 774, 791, 794, 837, 917, 928], "ζ = 1/6*": [-18, 31, 50, 84, 97, 106, 110, 118, 125, 143, 148, 173, 182, 190, 199, 203, 217, 222, 233, 241, 254, 257, 265, 328, 340, 343, 360, 364, 374, 378, 388, 426, 451, 456, 467, 469, 480, 492, 502, 513, 764, 768, 771, 789, 803, 836, 918, 927], "ζ = 1/4*": [-13, 44, 73, 83, 99, 106, 108, 116, 132, 142, 148, 171, 173, 181, 211, 215, 218, 224, 234, 241, 253, 255, 265, 329, 336, 345, 359, 361, 370, 372, 392, 422, 453, 461, 467, 471, 479, 493, 503, 512, 759, 767, 770, 787, 809, 835, 919, 927], "ζ = 1/2": [61, 61, 72, 72, 104, 104, 132, 132, 144, 144, 145, 145, 158, 158, 223, 223, 226, 226, 252, 252, 255, 255, 285, 285, 342, 342, 353, 353, 365, 365, 408, 408, 461, 461, 475, 475, 484, 484, 508, 508, 756, 756, 778, 778, 826, 826, 923, 923]}, "(0, 0, ζ)": {"ζ = 0": [0, 0, 0, 85, 96, 105, 106, 116, 127, 144, 148, 173, 184, 184, 190, 201, 216, 218, 242, 254, 258, 261, 265, 284, 342, 342, 361, 369, 377, 384, 391, 428, 450, 450, 462, 470, 490, 492, 500, 526, 710, 766, 771, 774, 791, 841, 917, 951], "ζ = 1/4*": [-41, 37, 85, 90, 93, 100, 106, 118, 122, 137, 153, 166, 180, 188, 192, 194, 202, 219, 234, 245, 258, 263, 265, 291, 340, 343, 368, 368, 373, 389, 389, 425, 452, 453, 466, 466, 481, 501, 501, 525, 710, 763, 767, 786, 788, 836, 917, 951], "ζ = 1/2": [-56, 50, 69, 84, 91, 106, 121, 124, 145, 154, 158, 165, 170, 178, 186, 191, 200, 200, 224, 230, 263, 263, 271, 297, 336, 345, 368, 368, 374, 387, 394, 421, 458, 458, 461, 466, 470, 502, 511, 525, 710, 755, 768, 785, 801, 826, 916, 950]}}, "density_of_states": {"bin_width_cm-1": 50, "percent_of_modes": [1, 7, 14, 10, 10, 8, 5, 9, 4, 13, 3, 0, 0, 0, 3, 5, 2, 2, 4], "percent_imaginary": 0.2}, "mean_frequency_cm-1": null, "zero_point_energy_meV_per_atom": null, "vibrational_entropy_J_per_K_mol_atoms": null, "isochoric_heat_capacity_J_per_K_mol_atoms": null}, "ground_state": {"method": "r²SCAN", "program": "our DFT code", "energy_above_hull_meV_per_atom": 49, "magnetic_order": "none"}, "notes_on_the_results": {"notes": ["There are imaginary modes at 1 of the 8 wavevectors that were calculated. The lowest calculated mode is 56i cm⁻¹ at q = (0, 0, 1/2). It has 49% of its kinetic energy on Sr, 22% on N, 19% on Cr and 10% on Mg, and moves the atoms mostly along b. So the crystal would distort at 0 K, unless zero-point motion prevents it. Heat can make such a structure stable, which harmonic phonons can't show.", "The sums over the modes don't count as values, since they need every mode to be real. With every imaginary mode, which is 0.2% of all, taken as a real one of the same size, the sums over the zone give a mean frequency of 365 cm⁻¹, a zero-point energy of 67.9 meV per atom, and at 298 K an entropy of 20.4 and a heat capacity of 18.9 J/(K·mol of atoms). The lowest gap in the spectrum runs from 432 to 446 cm⁻¹."]}, "run_times": {"this_property": ["Our DFT code, r²SCAN single point (16 atoms, 128 k-points): 22 s on 4 vCPUs (AMD EPYC).", "Our DFT code, r²SCAN single point, 66 runs: from 11 s (16 atoms, 128 k-points) to 35 s (32 atoms, 4×4×4 k-mesh) on 16 vCPUs (AMD EPYC), summing to 28 min.", "Our DFT code, r²SCAN DFPT permittivity and Born charges with their ground state (16 atoms, 96 k-points, further k-points of its own for the field's response): 33 s on 16 vCPUs (AMD EPYC).", "phonopy, phonon spectrum and thermal properties from given force constants (16 atoms): 4 s on 4 vCPUs (AMD EPYC).", "phonopy, phonon density of states from given force constants (16 atoms): 3 s on 4 vCPUs (AMD EPYC).", "phonopy, phonon dispersion from given force constants (16 atoms): 2 s on 4 vCPUs (AMD EPYC).", "Together these used 7.8 vCPU-hours."]}}